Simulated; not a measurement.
{"formula": "Ir5Sn7", "space_group": "I4mm", "property": "core-level shift in X-ray photoemission", "of": {"line": "Sn 3d", "reference": "white tin, in space group 141"}, "method": {"name": "r²SCAN without spin–orbit coupling, with a core electron lifted to the Fermi level on one atom in a supercell of 36 atoms, and the valence electrons relaxed (ΔSCF). Our own script subtracts the reference crystal's result", "program": "VASP 6.6.1", "known_error": "In our tests on 43 lines of metals it missed the measured shifts by 0.3 eV on average, and Pd's and Pt's in intermetallics were about 0.6 too high."}, "notes": ["The sites of Sn are numbered as the structure lists them, and a value without a site is the mean over its atoms.", "A positive shift is a higher binding energy than the reference's. The initial-state part is from the level's depth in the ground state, and the screening part is positive where the hole is screened less well than in the reference. Satellites, vibrations and surfaces are left out.", "The level's depth is from the crystal's own cell, and the screening part from two runs of the supercell with the same settings, with the hole and without. There the hole's atom is a species of its own, and the others may have softer PAW files.", "The reference was calculated at its measured structure."], "values": {"binding_energy_from_the_fermi_level_eV": 485.07, "binding_energy_shift_eV": 0.17, "initial_state_part_eV": -0.1, "screening_part_eV": 0.27, "binding_energy_from_the_fermi_level_by_site_eV": {"Sn1": 484.84, "Sn2": 485.01, "Sn3": 485.17}, "binding_energy_shift_by_site_eV": {"Sn1": -0.06, "Sn2": 0.11, "Sn3": 0.27}, "initial_state_part_by_site_eV": {"Sn1": -0.32, "Sn2": -0.17, "Sn3": -0.01}, "screening_part_by_site_eV": {"Sn1": 0.26, "Sn2": 0.28, "Sn3": 0.28}, "counted_from": "the Fermi level", "reference_counted_from": "the Fermi level"}, "structure": {"cell": {"a": 8.577, "c": 6.503}, "sites": [["Ir", "2a", 0, 0, 0], ["Ir", "8d", 0.2448, 0, 0.3243], ["Sn", "2a", 0, 0, 0.5998], ["Sn", "4b", 0, 0.5, 0.085], ["Sn", "8c", 0.2149, 0.2149, 0.9937]], "relaxed_in": "r²SCAN", "starting_structure": "a calculated one from the Materials Project"}, "ground_state": {"method": "r²SCAN", "program": "our DFT code", "energy_above_hull_meV_per_atom": 3, "magnetic_order": "none"}, "run_times": {"this_property": ["VASP, r²SCAN ground state with its core levels, 2 runs: 51 s (2 atoms, 4,320 k-points) and 4.1 min (12 atoms, 360 k-points) on 16 vCPUs (AMD EPYC).", "VASP, r²SCAN ΔSCF core-level binding energy from a ground state and a core-hole run, 4 runs: from 2.8 min (32 atoms, 3×3×3 k-mesh) to 11 min (36 atoms, 32 k-points) on 16 vCPUs (AMD EPYC), summing to 26 min.", "Together these used 8.4 vCPU-hours.", "Its runs, timed or not, include those on its reference."]}}